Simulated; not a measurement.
{"formula": "La2YInO6", "space_group": "P2_1/c", "property": "large polarons", "method": {"name": "r²SCAN, by Fröhlich's model and Feynman's solution of it, from the band masses, the Born charges and the vibrations at Γ", "program": "dft", "known_error": "In our tests on six simple semiconductors and halides, the electrons' coupling lay within 20% of the value that follows from measurements in five (listed by Devreese, arXiv:cond-mat/0004497) and was half of it in CuCl (whose measured phonon we took from memory), and holes, edges of d or f bands and compounds of Pb, Bi or Po weren't tested."}, "notes": ["Spin–orbit coupling is left out. Where an edge is made of the levels of In, other than s levels, it can change that carrier's mass severalfold, and the other values change with the mass.", "Masses are in electron masses, at the polar phonons' energy from each band edge, and α is the Fröhlich coupling. The model leaves out short-range forces, which can trap a carrier whatever its α.", "Here k is in the reciprocal vectors of the cell that is given.", "The remaining notes are on the crystal's structure and ground state.", "The gap in r²SCAN is typically 20 to 30% too narrow, by our tests."], "structure": {"cell": {"a": 5.806, "b": 6.017, "c": 10.169, "beta": 124.36}, "sites": [["La", "4e", 0.2668, 0.0516, 0.7508], ["Y", "2a", 0, 0, 0], ["In", "2d", 0.5, 0, 0.5], ["O", "4e", 0.1321, 0.0521, 0.254], ["O", "4e", 0.2645, 0.6943, 0.0646], ["O", "4e", 0.3742, 0.1995, 0.0643]], "relaxed_in": "r²SCAN", "starting_structure": "a calculated one from the Alexandria database"}, "values": {"electron_frohlich_coupling": 2.36, "electron_polaron_binding_meV": 144, "electron_polaron_mass_m_e": 1.0, "hole_frohlich_coupling": 3.52, "hole_polaron_binding_meV": 219, "hole_polaron_mass_m_e": 3.6, "mean_longitudinal_polar_phonon_meV": 59}, "ground_state": {"method": "r²SCAN", "program": "dft", "energy_above_hull_meV_per_atom": 13, "magnetic_order": "none"}, "notes_on_the_results": {"notes": ["ε∞ is 4.34 and ε₀ is 28.3, and 1/ε∞ − 1/ε₀, as a mean over directions, is 0.195. The longitudinal polar modes that screen most lie between 32 and 75 meV.", "Electrons, at Γ: the conductivity mass is 0.63, and α uses ⟨√m⟩² = 0.61. Summed over the polar modes, α is 2.36, and with a mean phonon of 59 meV the length √(ħ/2mω) is 10.3 Å. The polaron is bound by 144 meV, and its mass is 1.0.", "Holes, at the zone-boundary point k = (0.5, 0, 0): the conductivity mass is 1.7, and α uses ⟨√m⟩² = 1.4. Summed over the polar modes, α is 3.52, and with a mean phonon of 59 meV the length √(ħ/2mω) is 6.9 Å. The polaron is bound by 219 meV, and its mass is 3.6. Another valley at a point near k = (0.25, 0.29, −0.31), 0.08 eV further from the gap, is left out.", "Each band within 0.12 eV of an edge is calculated out to 0.4 Å⁻¹ from it, and interpolated smoothly between the calculated directions. The conductivity mass is from the carriers' mean squared speed in those bands, by Boltzmann's weights. Their kT is set to two fifths of the phonons' energy, so that a parabolic band's current would be carried at that energy.", "For the coupling and the range of masses, a band is taken as a parabola in each direction, which understates α and the polaron's mass where it flattens further out. Where it doesn't reach the phonons' energy, the parabola is fitted where it comes nearest to that, and is rough. In the coupling, a split-off band counts by its Boltzmann factor at 300 K, or is left out if it's over 0.04 eV away and flat in some direction. A polaron's mass is the conductivity mass times the factor that Feynman's whole solution gives for the ellipsoid that best fits its band."]}, "run_times": {"this_property": ["r²SCAN DFPT Γ-point phonons, permittivity and Born charges with their ground state (20 atoms, 36 k-points, further k-points of its own for the field's response): 52 s on 16 vCPUs (Intel Xeon).", "r²SCAN single point with band energies, 2 runs (20 atoms, 36 k-points, bands at 105 k-points): 16 to 18 s each on 16 vCPUs (Intel Xeon).", "r²SCAN single point with band energies, 3 runs (20 atoms, 36 k-points, bands at 25 k-points): 22 to 27 s each on 4 vCPUs (Intel Xeon), summing to 72 s.", "Together these used 28 vCPU-minutes."]}}